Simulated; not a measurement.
{"formula": "BaZnSbF", "space_group": "P4/nmm", "property": "surface energy and work function", "of": {"face": "(0 0 1)", "terminations": ["half a plane of Ba, with 2 F at 1.46 Å beneath it as cut", "half a plane of Ba, with Sb at 1.82 Å beneath it as cut"]}, "method": {"name": "r²SCAN on a slab", "program": "dft", "known_error": "In our r²SCAN tests, work functions were 0.2 eV too low on average and up to 0.7 (37 faces of 16 crystals), and five elements' mean surface energies within 21% of measurement; compounds' are untested."}, "notes": ["Those differ slightly, which adds to the error of any difference between the runs, and can by itself fail a check.", "The surface stress is rough: in our test on one face of a metal, it went from 0.8 to 1.9 N/m with the mesh and the thickness.", "The cut leaves half of one plane on each side, and a face that ends in a whole plane can have very different values.", "The cut breaks 10.1 Ba–F (2.66 Å) and 10.1 Ba–Sb (3.63 Å) bonds per nm², for the two new faces together.", "The slab's two sides differ, so its energy and stress are their means, and any pair of numbers is in the order of the terminations.", "The slab is bare and stoichiometric. A learned potential (PET-OMat) chose its cut and starting positions, from which r²SCAN relaxed it, with its middle held. A reconstruction may have been missed, and no other thickness was tried.", "The values leave out spin–orbit coupling."], "caution": "Some of these results are doubtful; see the notes after them.", "structure": {"origin_choice": 2, "cell": {"a": 4.445, "c": 9.798}, "sites": [["Ba", "2c", 0.25, 0.25, 0.351], ["Zn", "2a", 0.75, 0.25, 0], ["Sb", "2c", 0.25, 0.25, 0.8349], ["F", "2b", 0.75, 0.25, 0.5]], "relaxed_in": "r²SCAN", "starting_structure": "a measured one from the Crystallography Open Database", "slab": {"atoms": 32, "thickness_A": 19.6, "surface_cell": {"a": 6.29, "b": 6.29, "gamma": 90.0}}}, "values": {"mean_surface_energy_J_per_m2": 0.73, "work_function_eV": null, "mean_tensile_surface_stress_averaged_over_directions_N_per_m": -0.2, "outer_atoms_move_out_from_slab_middle_A": [{"Ba": -0.24}, {"Ba": -0.69}]}, "ground_state": {"method": "r²SCAN", "program": "dft", "energy_above_hull_meV_per_atom": 0, "magnetic_order": "none"}, "notes_on_the_results": {"notes": ["The slab holds its electrons so weakly that some spill across the vacuum. So its levels are unreliable, and aren't given as values.", "The remaining notes are on the crystal's structure and ground state.", "The ground state's bands, in r²SCAN, touch or overlap only slightly, and that functional can close a real gap."]}, "run_times": {"this_property": ["The learned potential PET-OMat, first guess at the structure, which DFT may not use (8 atoms): 7 s on 4 vCPUs (AMD EPYC).", "The learned potential PET-OMat, screening and relaxations of candidate slabs, 3 runs (at most 112 atoms): from 25 s (1 face) to 3.0 min (13 faces) on 16 vCPUs, summing to 3.9 min.", "r²SCAN relaxation in a fixed cell, 2 runs (cell with vacuum, 5 steps): 38 s (24 atoms, 36 k-points) and 44 s (32 atoms, 27 k-points) on 16 vCPUs (AMD EPYC).", "r²SCAN single point, 4 runs: from 15 s (16 atoms, 567 k-points) to 43 s (32 atoms, 65 k-points, cell with vacuum) on 16 vCPUs (AMD EPYC), summing to 1.9 min.", "r²SCAN single point (8 atoms, 1,170 k-points): 41 s on 4 vCPUs (AMD EPYC).", "r²SCAN single point with band energies, 2 runs (bands at 21 k-points, cell with vacuum): 44 s (24 atoms, 78 k-points) and 61 s (32 atoms, 65 k-points) on 16 vCPUs (AMD EPYC).", "r²SCAN relaxation in a fixed cell (32 atoms, 36 k-points, cell with vacuum, 6 steps): 5.8 min on 16 vCPUs (AMD EPYC).", "r²SCAN single point (32 atoms, 81 k-points, cell with vacuum): 86 s on 16 vCPUs (AMD EPYC).", "Together these used 4.3 vCPU-hours.", "These runs were for 3 cuts of its faces together."]}}